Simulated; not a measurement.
{"formula": "YCr2Al20", "space_group": "Fd-3m", "property": "magnetocrystalline anisotropy and orbital moments", "method": {"name": "r²SCAN with spin–orbit coupling, by second variation with a local stand-in for r²SCAN's exchange–correlation kernel in the spins' response", "program": "dft", "known_error": "We haven't tested its orbital moments against measurements."}, "notes": ["Orbital moments are means over a site's atoms, within atomic spheres, in second variation, and positive where parallel to the atom's spin.", "The finest k-mesh has 64 points, with 385 empty bands and a smearing of 0.1 eV.", "An element's sites are numbered as they come in the structure.", "The remaining notes are on the crystal's structure and ground state.", "r²SCAN puts the magnetic metals Cr, Fe and Co too low in energy beside many of their compounds, so one that has been made can seem unstable, most of all where that element is among its competing phases.", "r²SCAN can give a metal moments that are too large, or that the real one lacks, and can choose the wrong order."], "values": {"anisotropy_constant_MJ_per_m3": null, "spin_magnetisation_T": 0.1, "orbital_moments_μB": {"spins along a": {"Cr": -0.007}}}, "structure": {"origin_choice": 2, "cell": {"a": 14.351}, "sites": [["Y", "8a", 0.125, 0.125, 0.125], ["Cr", "16d", 0.5, 0.5, 0.5], ["Al", "16c", 0, 0, 0], ["Al", "48f", 0.4885, 0.125, 0.125], ["Al", "96g", 0.0584, 0.0584, 0.3264]], "relaxed_in": "r²SCAN", "starting_structure": "a calculated one from the Materials Project"}, "ground_state": {"method": "r²SCAN", "program": "dft", "energy_above_hull_meV_per_atom": 10, "magnetic_order": "ferromagnetic"}, "notes_on_the_results": {"notes": ["Spin–orbit coupling is added to the collinear state by second variation. In r²SCAN the spin moments within atomic spheres are Y 0.04, Cr 1.75, Al2 −0.03 μB.", "The crystal and its order are cubic, so to second order in the coupling no direction is favoured. The fourth-order constant that is left isn't calculated. In a metal it is usually some hundredths of a MJ/m³, but can be much more where an atom has a large orbital moment."]}, "run_times": {"this_property": ["r²SCAN single point with force-theorem magnetic anisotropy (46 atoms, 4×4×4 k-mesh, spin-polarised): 87 s on 16 vCPUs (AMD EPYC)."]}}